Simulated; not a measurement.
{"formula": "KIrF5", "space_group": "C2/c", "property": "effective masses", "method": {"name": "r²SCAN without spin–orbit coupling or phonons, as the bare bands' conductivity masses, averaged over each edge's carriers at 300 K", "program": "The DFT code and BoltzTraP2 26.3.1"}, "notes": ["A carrier's mass is the harmonic mean over directions.", "The distance to the next band is the least at one k-point, among the states within 0.1 eV of the edge.", "Spin–orbit coupling on its heavy atoms can change the masses markedly.", "The moments are held in their order, which a real crystal may have lost at 300 K. Another order, even of nearly the same energy, can halve or double a heavy mass.", "Values are capped at 50 mₑ. A heavier mass is only rough, and the interpolation's noise can make it far too light.", "The remaining notes are on the crystal's structure and ground state.", "With spin–orbit coupling a gap in r²SCAN is usually too narrow, so it needn't be nearer the real one than the gap without.", "The magnetic orders were compared without spin–orbit coupling, which is strong on Ir, and can change which is lowest.", "r²SCAN can choose the wrong magnetic order, or give one to a crystal that really has none."], "caution": "Some of these results are doubtful; see the notes after them.", "values": {"electron_mass_mₑ": "over 50", "electron_masses_by_direction_mₑ": {"along b": "over 50", "at 8° from [101]": "over 50", "at 10° from [10−1]": "over 50"}, "electron_density_of_states_mass_mₑ": 41, "effective_density_of_conduction_states_at_300_K_per_cm3": 6.7e+21, "distance_to_the_next_conduction_band_of_its_spin_eV": 0.0, "hole_mass_mₑ": 5.4, "hole_masses_by_direction_mₑ": {"along c": 1.9, "normal to the bc plane": 47, "along b": "over 50"}, "hole_density_of_states_mass_mₑ": 12, "effective_density_of_valence_states_at_300_K_per_cm3": 1.1e+21, "distance_to_the_next_valence_band_of_its_spin_eV": 0.0}, "structure": {"cell": {"a": 7.581, "b": 7.656, "c": 7.387, "beta": 94.11}, "sites": [["K", "4e", 0, 0.4708, 0.25], ["Ir", "4a", 0, 0, 0], ["F", "4e", 0, 0.1026, 0.25], ["F", "8f", -0.0675, 0.2325, 0.9286], ["F", "8f", 0.2453, -0.0579, 0.489]], "relaxed_in": "r²SCAN", "starting_structure": "a calculated one from the Alexandria database"}, "ground_state": {"method": "r²SCAN", "program": "dft", "energy_above_hull_meV_per_atom": 0, "magnetic_order": "antiferromagnetic"}, "notes_on_the_results": {"notes": ["Electrons: 270 mₑ along b, 480 at 8° from [101] and 910 at 10° from [10−1], with a harmonic mean of 440. Their density-of-states mass, with all bands and valleys, is 41.4 mₑ. At the edge's own wavevector, the next band of its spin lies 0.03 eV higher. Among the states within 0.1 eV of the edge, that vertical distance falls to zero.", "Holes: 1.88 mₑ along c, 47.1 normal to the bc plane and 870 along b, with a harmonic mean of 5.41. Their density-of-states mass, with all bands and valleys, is 12.3 mₑ. At the edge's own wavevector, the next band of its spin lies 0.01 eV lower. Among the states within 0.1 eV of the edge, that vertical distance falls to zero.", "The gap of these bands, 0.90 eV, is well under HSE06's, 2.50, so their edges may be other states than the real ones, or have other shapes.", "The magnetic cell is twice as large as the crystal's primitive cell. That folds the bands, so the next band can be the same one, brought from another wavevector.", "The remaining notes are on the crystal's structure and ground state.", "The crystal's relaxation moved far from the starting structure.", "Without a U, the gap in r²SCAN of a compound with moments on an open d shell can be several times too narrow."], "on_the_method": {"known_error": "We have no test on magnets or on bands as narrow as its electrons' and holes', whose masses depend strongly on the functional, and whose real carriers often hop as small polarons."}}, "run_times": {"this_property": ["r²SCAN single point with band energies, 5 runs (28 atoms, 96 k-points, spin-polarised): from 45 s (bands at 81 k-points) to 2.5 min (bands at 320 k-points) on 16 vCPUs (Intel Xeon), summing to 7.7 min.", "BoltzTraP2, band interpolation and Boltzmann transport (28 atoms, 16 bands, 365 irreducible k-points): 7 s on 4 vCPUs (AMD EPYC).", "Together these used 2.1 vCPU-hours."]}}